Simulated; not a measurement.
{"formula": "C14H15N3O4", "space_group": "P-1", "property": "effective masses", "method": {"name": "r²SCAN+rVV10 without spin–orbit coupling or phonons, as the bare bands' conductivity masses, averaged over each edge's carriers at 300 K", "program": "The DFT code and BoltzTraP2 26.3.1", "known_error": "We have no test on crystals of molecules, whose masses depend strongly on the functional, and whose real carriers often hop as small polarons."}, "notes": ["A carrier's mass is the harmonic mean over directions.", "The distance to the next band is the least at one k-point, among the states within 0.1 eV of the edge.", "Values are capped at 50 mₑ. A heavier mass is only rough, and the interpolation's noise can make it far too light.", "Coordinates of k are in the reciprocal axes of the conventional cell."], "caution": "The crystal's structure or ground state is in some doubt; see the notes after the results.", "values": {"electron_mass_mₑ": 2.1, "electron_masses_by_direction_mₑ": {"at 6° from b": 0.8, "at 30° from a": 9.4, "at 12° from [10−1]": 15}, "electron_density_of_states_mass_mₑ": 3.2, "effective_density_of_conduction_states_at_300_K_per_cm3": 1.4e+20, "conduction_bottom_at": "zone-boundary point k = (0.5, 0.5, 0.5)", "distance_to_the_next_conduction_band_eV": 0.19, "hole_mass_mₑ": 2.1, "hole_masses_by_direction_mₑ": {"at 2° from b": 0.73, "at 10° from c": 25, "at 6° from the normal to the bc plane": "over 50"}, "hole_density_of_states_mass_mₑ": 5.8, "effective_density_of_valence_states_at_300_K_per_cm3": 3.5e+20, "valence_top_at": "zone-boundary point k = (0, 0.5, 0.5)", "distance_to_the_next_valence_band_eV": 0.01}, "structure": {"cell": {"a": 6.38, "b": 7.826, "c": 13.534, "alpha": 79.65, "beta": 78.41, "gamma": 75.22}, "sites": [["C", "2i", 0.011, 0.1415, 0.0962], ["C", "2i", 0.0123, 0.0421, 0.3618], ["C", "2i", 0.0907, 0.1878, 0.8194], ["C", "2i", 0.088, 0.2776, 0.5552], ["C", "2i", 0.0917, 0.2047, 0.3129], ["C", "2i", 0.1472, 0.3523, 0.7715], ["C", "2i", 0.1301, 0.8251, 0.145], ["C", "2i", 0.1703, 0.882, 0.3714], ["C", "2i", 0.1794, 0.9887, 0.1021], ["C", "2i", 0.207, 0.9635, 0.6034], ["C", "2i", 0.2086, 0.868, 0.8672], ["C", "2i", 0.2564, 0.0304, 0.8272], ["C", "2i", 0.2566, 0.1263, 0.5609], ["C", "2i", 0.2649, 0.3234, 0.0263], ["H", "2i", 0.1261, 0.4059, 0.5239], ["H", "2i", 0.2289, 0.6331, 0.6819], ["H", "2i", 0.2543, 0.465, 0.0023], ["H", "2i", 0.2349, 0.5797, 0.1892], ["H", "2i", 0.3211, 0.3544, 0.7492], ["H", "2i", 0.3378, 0.8445, 0.6089], ["H", "2i", 0.3418, 0.8831, 0.3439], ["H", "2i", 0.3354, 0.7461, 0.87], ["H", "2i", 0.3496, 0.9929, 0.0753], ["H", "2i", 0.3446, 0.2497, 0.9625], ["H", "2i", 0.3559, 0.2763, 0.0899], ["H", "2i", 0.3555, 0.5295, 0.3798], ["H", "2i", 0.4258, 0.0367, 0.7977], ["H", "2i", 0.4242, 0.1381, 0.5332], ["H", "2i", 0.3948, 0.362, 0.325], ["O", "2i", 0.0434, 0.3054, 0.0582], ["O", "2i", 0.2911, 0.1988, 0.2885], ["O", "2i", 0.2979, 0.6821, 0.1523], ["O", "2i", 0.4698, 0.4275, 0.3566], ["N", "2i", 0.0048, 0.5058, 0.2465], ["N", "2i", 0.0625, 0.6434, 0.7042], ["N", "2i", 0.1237, 0.7251, 0.4117]], "relaxed_in": "r²SCAN+rVV10", "starting_structure": "a measured one from the Crystallography Open Database"}, "ground_state": {"method": "r²SCAN+rVV10", "program": "dft", "energy_above_hull_meV_per_atom": 230, "magnetic_order": "none"}, "notes_on_the_results": {"notes": ["Holes, whose edge lies at the zone-boundary point k = (0, 0.5, 0.5): 0.73 mₑ at 2° from b, 25.3 at 10° from c and 77 at 6° from the normal to the bc plane, with a harmonic mean of 2.10. Their density-of-states mass, with all bands and valleys, is 5.82 mₑ. At the edge's own wavevector, the next band lies 0.04 eV lower. Among the states within 0.1 eV of the edge, that vertical distance falls to about 0.01 eV.", "The remaining notes are on the crystal's structure and ground state.", "Its volume ends 6% smaller than in the measured structure from which it began. The calculation leaves out thermal and zero-point expansion.", "In our tests on crystals of molecules, so narrow a gap in r²SCAN+rVV10 was typically 25 to 40% narrower than HSE06's, which may itself be too narrow."]}, "run_times": {"this_property": ["r²SCAN+rVV10 single point with band energies, 5 runs (72 atoms, 18 k-points): from 21 s (bands at 52 k-points) to 2.0 min (bands at 320 k-points) on 16 vCPUs (Intel Xeon), summing to 7.0 min.", "BoltzTraP2, band interpolation and Boltzmann transport (72 atoms, 4 bands, 576 irreducible k-points): 5 s on 4 vCPUs (Intel Xeon).", "Together these used 1.9 vCPU-hours."]}}